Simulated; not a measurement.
{"formula": "CuPuCl4", "space_group": "C2/c", "property": "magnetic ground state among collinear orders", "method": {"name": "r²SCAN+rVV10", "program": "dft", "known_error": "On compounds of Ce, Yb and the actinides in our tests, it told rightly whether a magnet has a net moment or is an antiferromagnet in 29 of 41, and gave moments to 30 of 43 that have no magnetic order."}, "notes": ["The moments are spins alone, and a site's is that within a sphere whose radius is about 0.4 of its atom's shortest bond.", "The values with spin–orbit coupling rest on a further run, with no atom moved and the spins started along c. All the others leave it out. A small change in an actinide's spin doesn't show that the coupling matters little.", "r²SCAN binds monovalent Cu in halides too weakly against divalent Cu and the metal, by 0.3 to 0.5 eV for each Cu atom in our tests against measurement. So it makes the real CuCl, CuBr and CuI unstable, and halides with less Cu too stable.", "A partly filled 5f shell has several states in r²SCAN, and a calculation can end in one that is up to 0.1 eV per atom above the lowest, with another gap and another ranking of the magnetic orders.", "The moments on plutonium are the spins alone, without the orbital moment, which opposes the spin and is usually as large or larger. The real moments on plutonium, and their order, may be quite different, or they may vanish. With five 5f electrons plutonium's real moment is about 1 μB at most, and with six it is zero, so a larger spin here doesn't mean a larger real moment.", "r²SCAN puts the filled 5f levels of plutonium too high and the empty ones too low, so the real gap may be much wider than r²SCAN's, as it was by 1.5 to 2 eV in our tests of three dioxides.", "With spin–orbit coupling a gap in r²SCAN+rVV10 is usually too narrow, so it needn't be nearer the real one than the gap without."], "caution": "Some of these results are doubtful; see the notes after them.", "values": {"magnetic_order": "ferromagnetic", "kind_of_order_is_decided_in_this_method": false, "net_moment_μB_per_formula_unit": 5.0, "magnetisation_T": 0.36, "site_moments_μB": {"Pu": 4.71}, "with_spin_orbit": {"sizes_of_spin_moments_μB": {"Pu": 4.55}, "net_spin_moment_μB_per_formula_unit": 4.86}, "without_it_on_the_same_k_points": {"sizes_of_spin_moments_μB": {"Pu": 4.71}, "net_spin_moment_μB_per_formula_unit": 5.0}}, "structure": {"cell": {"a": 11.692, "b": 7.254, "c": 7.636, "beta": 87.63}, "sites": [["Cu", "4e", 0, 0.7375, 0.25], ["Pu", "4c", 0.25, 0.25, 0], ["Cl", "8f", 0.0186, 0.2488, 0.0247], ["Cl", "8f", 0.2428, 0.4256, 0.6853]], "relaxed_in": "r²SCAN+rVV10", "starting_structure": "a calculated one from the Alexandria database"}, "ground_state": {"method": "r²SCAN+rVV10", "program": "dft", "energy_above_hull_meV_per_atom": 117}, "notes_on_the_results": {"notes": ["By their coarse meshes of k-points, the list's energies can be several meV off.", "The magnetic order is undecided, since the lowest states are too close to rank with confidence. One of them has opposed spins and no net moment, and the values are for another. The pairs that Cl bridges at over 140° are Pu–Cl–Pu at 5.27 Å (149°).", "This is the lowest state found from 14 collinear starts. The list's distances and energies, per Pu, are from rougher runs with fewer k-points, on the structure relaxed from parallel spins. With the full k-points, and relaxed only where that promised a gain, the best other state lies 0.4 meV per Pu higher. The gap depends on the order: in r²SCAN+rVV10 and on the same k-points, another state, with opposed spins and no net moment, has a gap that is 0.05 eV wider. The list leaves out further states, from +6.4 up."]}}